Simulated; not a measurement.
{"formula": "Sr10In2N3", "space_group": "C2/m", "property": "Bader charges", "method": {"name": "r²SCAN+rVV10, with Bader's analysis of the density", "program": "our DFT code", "known_error": "In our tests on over 100 crystals, our DFT code's and VASP's mean charges of an element differed by 0.01 e in the median, and by about 0.3 e at most, in perchlorates, where our DFT code's match a calculation with all the electrons."}, "notes": ["Sites are numbered by element in the order of the structure's list, and are given only where an element's atoms differ by 0.05 e or more.", "A Bader charge is not an oxidation state: in a salt it's usually smaller, and in an alloy it also counts how the atoms share the space.", "Our own script averages the atoms' charges, and gives any maximum of the density on a bond between two like atoms of a non-metal or metalloid to those atoms.", "Electrons between the atoms, as in an electride, count as an atom's unless the density has a maximum there.", "The remaining notes are on the crystal's structure and ground state.", "r²SCAN+rVV10 can give a metal moments that are too large, or that the real one lacks, and can choose the wrong order."], "caution": "The crystal's structure or ground state is in some doubt; see the notes after the results.", "values": {"mean_charges_e": {"Sr": 1.16, "In": -2.74, "N": -2.05}, "charges_of_unlike_sites_e": {"Sr1": 1.27, "Sr2": 1.26, "Sr3": 0.84, "Sr4": 1.21, "Sr5": 1.13, "Sr6": 1.16, "Sr7": 1.22, "Sr8": 1.16}, "mean_basin_volumes_Å3": {"Sr": 24.8, "In": 71.4, "N": 23.0}}, "structure": {"cell": {"a": 24.311, "b": 7.641, "c": 10.683, "beta": 111.97}, "sites": [["Sr", "4e", 0.25, 0.25, 0], ["Sr", "4h", 0, 0.2268, 0.5], ["Sr", "4i", 0.0248, 0, 0.188], ["Sr", "4i", 0.1376, 0, 0.7484], ["Sr", "4i", 0.2325, 0, 0.2608], ["Sr", "4i", 0.4823, 0, 0.8265], ["Sr", "8j", 0.1123, 0.2517, 0.0266], ["Sr", "8j", 0.1506, 0.2351, 0.4726], ["In", "4i", 0.2792, 0, 0.7097], ["In", "4i", 0.3836, 0, 0.2627], ["N", "4g", 0, 0.2536, 0], ["N", "4i", 0.0736, 0, 0.4621], ["N", "4i", 0.1763, 0, 0.0092]], "relaxed_in": "r²SCAN+rVV10", "starting_structure": "a calculated one from the Alexandria database"}, "ground_state": {"method": "r²SCAN+rVV10", "program": "our DFT code", "energy_above_hull_meV_per_atom": 44, "magnetic_order": "ferromagnetic", "kind_of_order_is_decided_in_this_method": false}, "notes_on_the_results": {"notes": ["The remaining notes are on the crystal's structure and ground state.", "The magnetic order is undecided, since the lowest states are too close to rank with confidence.", "The ground state's bands, in r²SCAN+rVV10, touch or overlap only slightly, and that functional can close a real gap."]}, "run_times": {"this_property": ["Our DFT code, r²SCAN+rVV10 single point with Bader charges (30 atoms, 120 k-points, spin-polarised): 5.4 min on 16 vCPUs (Intel Xeon)."]}}